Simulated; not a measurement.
{"formula": "K4BeP2", "space_group": "R-3m", "property": "point defect", "of": {"defect": "Be vacancy"}, "method": {"name": "r²SCAN+rVV10 supercell at one k-point, searched from several starting structures in PBEsol, corrected for its size, and set against HSE06's band edges", "program": "VASP 6.6.1, with our DFT code for the band edges and the permittivity, and pydefect 0.10.1 for the correction"}, "notes": ["Charges from +2 to −2 were calculated, in a supercell of 56 atoms whose images lie 11.1 Å apart. There, at one mean-value k-point, away from Γ, VASP relaxed 20 defect structures with PBEsol, and then, with r²SCAN+rVV10, the best at each charge that the defect held. A relaxation stops, often at its first step in the second functional, once it is predicted to gain under 4 meV more in the first or 8 meV in the second, and that gain is counted. One that runs out of steps may have up to 50 meV left. The size correction (after Kumagai and Oba) uses a static permittivity of 6.4 to 10.0 by axis.", "The remaining notes are on the crystal's structure and ground state.", "The gap in r²SCAN+rVV10 is typically 20 to 30% too narrow, by our tests."], "caution": "Some of these results are doubtful; see the notes after them.", "values": {"host_band_gap_eV": 1.89, "stable_charges": [2, 1, 0], "transition_levels": [{"charges": "+2/+1", "above_valence_band_eV": 0.1, "below_conduction_band_eV": 1.79}, {"charges": "+1/0", "above_valence_band_eV": 1.0, "below_conduction_band_eV": 0.89}], "formation_energy_with_fermi_level_at_valence_band_top_eV": {"+2": -0.3, "+1": -0.2, "0": 0.8, "-1": 2.75, "-2": 5.0}, "formation_energy_with_fermi_level_in_mid_gap_eV": 0.74, "growth_for_these_energies": {"favours_the_defect": "most", "chemical_potentials_from_elements_at_0_K_eV": {"Be": -0.96}, "in_equilibrium_with": ["solid K₃P from the Materials Project", "solid K₅P₄ (structure by analogy)"]}, "opposite_growth": {"chemical_potentials_from_elements_at_0_K_eV": {"Be": 0.0}, "in_equilibrium_with": ["elemental Be"], "adds_to_formation_energy_eV": 0.96}, "unpaired_electrons": {"+2": 2, "+1": 1, "0": 0}, "capture_of_a_carrier": {"charge_before": 0, "captures": "hole", "zero_phonon_line_eV": 1.0, "relaxation_energy_eV": 0.55, "mean_phonon_energy_meV": 28, "huang_rhys_factor": 19.9, "classical_barrier_to_nonradiative_capture_eV": 0.09, "emission_peak_if_radiative_eV": 0.45, "emission_width_at_300_K_eV": 0.42}}, "structure": {"cell": {"a": 5.529, "c": 25.056}, "sites": [["K", "6c", 0, 0, 0.2085], ["K", "6c", 0, 0, 0.3761], ["Be", "3a", 0, 0, 0], ["P", "6c", 0, 0, 0.0791]], "relaxed_in": "r²SCAN+rVV10", "starting_structure": "a measured one from the Crystallography Open Database"}, "ground_state": {"method": "r²SCAN+rVV10", "program": "our DFT code", "energy_above_hull_meV_per_atom": 0, "magnetic_order": "none"}, "notes_on_the_results": {"notes": ["Aligned by the mean electrostatic potential, HSE06's valence-band top lies 0.25 eV below r²SCAN+rVV10's, and its conduction-band bottom 0.12 eV above r²SCAN+rVV10's, whose gap is 1.51 eV with the supercell's settings. Unless it is said below, a deep level stays put while those edges move, so its depth changes by that edge's shift.", "No negative state was found to be stable in the gap (though the crossing (0/−1) lies only 0.06 eV inside the conduction band).", "At a charge of 0, its 2 nearest P (at first 1.98 Å away) move about 0.8 Å inwards, and two P have formed a bond of 2.40 Å. At a charge of +1, with one unpaired electron and 76% of the atoms' spin on two P, its 2 nearest P (at first 1.98 Å away) move about 0.9 Å inwards, and two P have formed a bond of 2.20 Å. At a charge of +2, with two unpaired electrons and 79% of the atoms' spin on two P, its 2 nearest P (at first 1.98 Å away) move about 0.95 Å inwards, and two P have formed a bond of 2.08 Å.", "At a charge of −2 it or the atoms near it can rearrange, but the best such structure that was found misses being stable by 0.43 eV where it comes nearest: its 2 nearest P (at first 1.98 Å away) move about 0.25 Å outwards.", "At a charge of 0 the defect can capture a hole from the valence-band top, which frees 1.00 eV. The atoms then move, by 3.7 amu^½ Å in mass-weighted distance, and give 0.55 eV to phonons, so the emission peaks at 0.45 eV. Of that relaxation, 0.17 eV is the correction for the cell's size, mostly for the ions' polarisation beyond it. The motion and its forces are only those within the cell. By the forces that set off that motion, the phonons' mean energy is 28 meV, and so the Huang–Rhys factor is 20. That makes the band 0.29 eV wide at half its height in the cold, and 0.42 eV at 300 K. The two states' parabolas cross 0.09 eV up, which is the classical barrier to capture without light. Any error in HSE06's gap passes into these energies. Stiff modes rule the phonons' mean energy, so the Huang–Rhys factor is a lower bound. In our tests in GaN, this method's emission peaks were 0.15 to 0.9 eV too low.", "At a charge of 0 or above, the vacancy's holes can bond the anions around it in many ways. So further starting structures brought those anions together, or moved one towards the empty site. The most promising new structures, if any, were also relaxed in r²SCAN+rVV10, and count where it finds them clearly lower. A still lower one isn't ruled out. That near the valence-band top, and at so high a charge, (+2/+1) may not lie in the gap at all, given the error of the correction for the cell's size.", "With the Fermi level less than 0.20 eV above the valence-band top its energy is below zero, so it would form until it had pushed the Fermi level back.", "The level (+2/+1) lies inside r²SCAN's own valence band, and would leave the gap if it moved with that edge to HSE06's. Each charge's spin was chosen at a k-point that splits degenerate levels, and in PBEsol unless another came close there, so a higher one may be the true one."], "on_the_method": {"known_error": "This sort of defect wasn't checked systematically, but donors' levels deeper than 0.1 eV were 0.4 eV from measured ones on average, and anion vacancies' 0.6 eV; formation energies were 0.5 eV off for Schottky and Frenkel pairs, nearly all in halides, and a like calculation of neutral oxygen vacancies was 0.8 eV off."}}, "run_times": {"this_property": ["Our DFT code, r²SCAN single point, 2 runs (7 atoms): 3 s (49 k-points) and 6 s (196 k-points) on 4 vCPUs (AMD EPYC).", "Our DFT code, r²SCAN single point with band energies, 2 runs (7 atoms, 49 k-points): 3 s (bands at 9 k-points) and 7 s (bands at 36 k-points) on 4 vCPUs (AMD EPYC).", "Our DFT code, HSE06 single point with band energies (7 atoms, 49 k-points, bands at 1 k-point): 20 s on 16 vCPUs (Intel Xeon).", "Our DFT code, r²SCAN single point with band energies (7 atoms, 108 k-points, bands at 4 k-points): 5 s on 4 vCPUs (Intel Xeon).", "Our DFT code, r²SCAN DFPT Γ-point phonons, permittivity and Born charges with their ground state (7 atoms, 108 k-points, further k-points of its own for the field's response): 24 s on 16 vCPUs (Intel Xeon).", "pydefect, finite-size charge corrections, 22 runs: 2 to 5 s each on 4 vCPUs, summing to 59 s.", "Its runs, timed or not, include those on the perfect crystal, and any on an element, but not those behind its hull of competing phases."]}}